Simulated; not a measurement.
{"formula": "Mn2Ni3Si", "space_group": "P6_3/mmc", "property": "optical response and colour of a metal", "method": {"name": "r²SCAN", "program": "dft", "known_error": "In our tests on 21 metals, its reflectance near 633 nm missed the measured one by 4 percentage points in the median, but by 19 to 28 in copper, TiN and AuAl₂, and in an earlier test by 38 in VN."}, "notes": ["The spectrum is that of independent particles, without local fields or spin–orbit coupling. The free electrons' damping isn't calculated, but taken as 0.1 eV. The transitions between bands are smeared by 0.1 eV, and their lifetimes, which would smooth peaks and dips, are left out.", "A reflectance is a flat surface's at normal incidence, and the colour is that of its mirror reflection in daylight. They and ε are means over polarisations. The film is free-standing and has that mean ε, and the sunlight is AM1.5G. The sphere is far smaller than the wavelength, and a value for a range is a mean over photon energy. The dip is the lowest clear local minimum from 390 to 750 nm, and its place is only rough.", "These are the figures of the magnetic order that is given, and can change much with that order. The plasma energy and colour can be far off if the moments are false.", "The lowest plasmon is taken as the first energy at which ε₁ rises through zero with an ε₂ under 2, or under 5 if that zero is sharp. The strongest peak of energy loss can lie far higher. Over 8 eV ε₁ often grazes zero, so the plasmon can be many eV wide, and another zero could have counted. Its energy hasn't been tested against measurement.", "The remaining notes are on the crystal's structure and ground state.", "r²SCAN can give a metal moments that are too large, or that the real one lacks, and can choose the wrong order.", "r²SCAN's large moments on Mn made several metals' volumes over 5% too large in our tests."], "values": {"unscreened_plasma_energy_of_free_electrons_eV": 2.6, "least_unscreened_plasma_energy_over_polarisations_eV": 2.5, "polarisation_of_plasmon_and_onset": "none, as they are those of the mean ε", "lowest_plasmon_eV": 18.39, "interband_onset_eV": null, "reflectance_percent": {"450 nm": 57, "550 nm": 53, "633 nm": 61, "650 nm": 63}, "permittivity_at_633_nm": {"ε1": -7.0, "ε2": 21}, "dip_in_reflectance": {"wavelength_nm": 550, "reflectance_percent": 53}, "interband_ε2": {"0.5 eV": 66, "0.75 eV": 49, "1 eV": 39, "1.25 eV": 42, "1.5 eV": 39, "2 eV": 19, "3 eV": 14, "5 eV": 6.3}, "plasmonic_quality_−ε1/ε2_at_633_nm": 0.34, "colour_CIELAB": {"L*": 79, "a*": 5, "b*": -2, "C*": 5}, "sunlight_absorbed_by_an_opaque_piece_percent": 39, "daylight_through_a_10_nm_film_percent": 23, "width_of_hyperbolic_range_eV": 0.0, "absorption_of_a_small_sphere_in_water_um2_per_um3": {"400 to 700 nm": 14, "700 to 1350 nm": 3.8}, "mean_interband_ε2_from_800_to_2500_nm": 46}, "structure": {"cell": {"a": 4.761, "c": 7.286}, "sites": [["Mn", "4f", "1/3", "2/3", 0.0655], ["Ni", "6h", 0.8298, 0.6596, 0.25], ["Si", "2a", 0, 0, 0]], "relaxed_in": "r²SCAN", "starting_structure": "a calculated one from the Alexandria database"}, "ground_state": {"method": "r²SCAN", "program": "dft", "energy_above_hull_meV_per_atom": 3, "magnetic_order": "antiferromagnetic"}, "notes_on_the_results": {"notes": ["The free electrons' plasma energy is 2.60 eV (2.5 across c and 2.8 along c). The mean ε₁ first rises through zero at 0.55 eV, but with an ε₂ of 70 that is too damped to count as a plasmon. The lowest zero that is sharp, or has little loss, is the plasmon at 18.39 eV.", "The mean ε₂ of the transitions between bands is already over 1 at 0.3 eV, the lowest energy that is looked at, so no onset is given. A clear window, in which it stays under 1 just above the plasmon, is looked for only where the plasmon lies under 5 eV.", "At 633 nm, depending on the polarisation, it reflects 60% across c and 64% along c, a contrast of 4 points.", "The absorption of a small sphere of it in water has no strong, clear peak between 0.5 and 5 eV, but rises to 69 μm² per μm³ by 5 eV. The sphere's plasmon needs ε₁ near −3.5 and a small ε₂.", "From 0.99 eV to 1.48 eV, ε₁ is negative for one polarisation and positive for another, and that is the widest of several such stretches. But to count as hyperbolic it has to be larger in size than ε₂ in both, and no such range is 0.05 eV wide. Within that stretch it comes nearest at 1.44 eV, where ε is −2.4 + 36i across c and 3.0 + 52i along c."]}, "run_times": {"this_property": ["r²SCAN single point with independent-particle optics (12 atoms, 847 k-points, 186 bands, k·p interpolation between the k-points, spin-polarised): 1.9 min on 16 vCPUs (AMD EPYC)."]}}